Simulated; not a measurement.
{"formula": "C4H4BrKN2O3", "space_group": "P2_1/c", "property": "effective masses", "method": {"name": "r²SCAN+rVV10 without spin–orbit coupling or phonons, as the bare bands' conductivity masses, averaged over each edge's carriers at 300 K", "program": "The DFT code and BoltzTraP2 26.3.1"}, "notes": ["A carrier's mass is the harmonic mean over directions.", "The distance to the next band is the least at one k-point, among the states within 0.1 eV of the edge.", "A density-of-states mass gives the effective density of states at 300 K, and can lie under the conductivity mass where a band isn't parabolic.", "Values are capped at 50 mₑ. A heavier mass is only rough, and the interpolation's noise can make it far too light.", "Coordinates of k are in the reciprocal axes of the conventional cell.", "The remaining notes are on the crystal's structure and ground state.", "The gap in r²SCAN+rVV10 is typically 20 to 30% too narrow, by our tests."], "caution": "Some of these results are doubtful; see the notes after them.", "structure": {"cell": {"a": 7.977, "b": 7.083, "c": 14.429, "beta": 115.18}, "sites": [["K", "4e", 0.0006, 0.0531, 0.3039], ["C", "4e", 0.1815, 0.6193, 0.511], ["C", "4e", 0.2644, 0.6162, 0.6254], ["C", "4e", 0.2968, 0.7024, 0.4632], ["C", "4e", 0.4329, 0.1789, 0.8726], ["O", "4e", 0.1714, 0.5969, 0.6734], ["O", "4e", 0.2327, 0.7477, 0.3729], ["O", "4e", 0.2647, 0.1917, 0.8248], ["N", "4e", 0.4547, 0.6286, 0.6738], ["N", "4e", 0.4825, 0.7159, 0.5241], ["H", "4e", 0.0471, 0.6901, 0.4806], ["H", "4e", 0.1563, 0.0288, 0.9855], ["H", "4e", 0.4342, 0.2717, 0.0079], ["H", "4e", 0.4796, 0.1177, 0.7476], ["Br", "4e", 0.2532, 0.0999, 0.5747]], "relaxed_in": "r²SCAN+rVV10", "starting_structure": "a measured one from the Crystallography Open Database"}, "values": {"electron_mass_mₑ": 7.2, "electron_masses_by_direction_mₑ": {"at 7° from a": 3.4, "across that direction": 16}, "electron_density_of_states_mass_mₑ": 6.4, "effective_density_of_conduction_states_at_300_K_per_cm3": 4.1e+20, "conduction_bottom_at": "Γ", "distance_to_the_next_conduction_band_eV": 0.0, "hole_mass_mₑ": 28, "hole_masses_by_direction_mₑ": {"at 12° from c": 22, "at 12° from the normal to the bc plane": 22, "along b": "over 50"}, "hole_density_of_states_mass_mₑ": 18, "effective_density_of_valence_states_at_300_K_per_cm3": 1.9e+21, "valence_top_at": "near k = (0.23, 0, 0.23)", "distance_to_the_next_valence_band_eV": 0.0}, "ground_state": {"method": "r²SCAN+rVV10", "program": "dft", "energy_above_hull_meV_per_atom": 87, "magnetic_order": "none"}, "notes_on_the_results": {"notes": ["The valence band comes within 0.02 eV of its top at Γ too.", "Holes, whose edge lies at a point near k = (0.23, 0, 0.23): 21.8 mₑ at 12° from c, 22.3 at 12° from the normal to the bc plane and 66 along b, with a harmonic mean of 28.4. Their band comes within 0.02 eV of that edge at Γ, where the gap counts as direct. Their density-of-states mass, with all bands and valleys, is 18.0 mₑ. At the edge's own wavevector, the next band lies 0.06 eV lower. Among the states within 0.1 eV of the edge, that vertical distance falls to zero."], "on_the_method": {"known_error": "We have no test on bands as narrow as its electrons' and holes', whose masses depend strongly on the functional, and whose real carriers often hop as small polarons."}}, "run_times": {"this_property": ["r²SCAN+rVV10 single point with band energies, 6 runs (60 atoms, 18 k-points): from 9 s (bands at 1 k-point) to 86 s (bands at 320 k-points) on 16 vCPUs (AMD EPYC), summing to 4.2 min.", "BoltzTraP2, band interpolation and Boltzmann transport (60 atoms, 15 bands, 167 irreducible k-points): 4 s on 4 vCPUs (Intel Xeon).", "Together these used 67 vCPU-minutes."]}}